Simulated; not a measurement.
{"guest": "Zn", "face": "NiSi(111)", "about": "Zn in place of Si, from the face inwards. That bears on whether it gathers at the face of a growing film of NiSi, or is buried in it. The face was cut from the crystal with a = 5.16, b = 3.36, c = 5.60 Å, with Ni and Si outermost.", "method": "Plane-wave PAW DFT in VASP 6.6.1, with its usual datasets at 450 eV. rev-vdW-DF2 made the structures, from the proposals of the learned potential PET-MAD. RPBE, BEEF-vdW and r²SCAN+rVV10 are single points on those, with all lengths scaled to each one's own lattice. The face is an ideal one, in a small cell with no other defect, and energies are electronic unless they say otherwise. The slab is Ni36Si40, 10.7 Å thick with its lowest 26 atoms held, in a cell of 0.77 nm² by 24.3 Å. Its k-mesh is 2×3 shifted for structures and 4×5 shifted for energies, which are extrapolated from a Gaussian smearing of 0.2 eV, and have a dipole correction. The slab's runs have no spin, and each state was tested for a magnet from one start in rev-vdW-DF2. As the clean slab relaxed, an atom moved by 0.33 Å from the ideal cut. Against rev-vdW-DF2's, lengths are +1.0% in RPBE, +0.5% in BEEF-vdW, -0.8% in r²SCAN+rVV10. The guest is counted from solid Zn, and the atom that it replaces from solid Si, which needn't be in equilibrium with this compound.", "search": "One Si atom was replaced in each of 4 of its planes. At each site, PET-MAD relaxed 32 starts up to 1.5 Å off the site, and DFT the lowest one or two that stayed within 2.4 Å of it and left the other atoms on theirs. Any structure in which whole planes of the film had slid was set aside, even if lower, since these values are for the unfaulted film. The guest may be lower between the atoms, on top of the face, or where a neighbour has filled the site, none of which is sought here, and nor is any barrier.", "known_errors": ["Our check against measurements, mostly quoted ones, had only lone atoms in pure metals, with no halogen and only two on a lattice site. It added the interstitials' zero-point energies. For the deepest H's energy against the enthalpy of solution in the bulk, in 14 cases (H), rev-vdW-DF2 was off by a mean 0.11 eV (24% of their mean size), and by 21% in the changes between them, which met our mark. The first figure is 42% in RPBE, 52% in BEEF-vdW and 23% in r²SCAN+rVV10. For the face's state against the deepest, beside the enthalpy of segregation, in 15 cases (C, S, Si and H), rev-vdW-DF2 was off by a mean 0.29 eV (23% of their mean size), and by 56% in the changes between them, which missed our mark. The first figure is 25% in RPBE, 25% in BEEF-vdW and 30% in r²SCAN+rVV10. Those on a lattice site were off by 0.70 eV (50%) and 0.75 eV (79%), against measurements that we had marked beforehand as weak.", "In random samples, the differences between a case's states and tops moved by a mean 0.01 eV (1% of their mean size) and at most 0.10 eV, in 174 cases, with two more k-points each way in rev-vdW-DF2. Lone atoms' formation energies then moved by a mean 0.01 eV (1% of their mean size) and at most 0.14 eV, in 171 cases. The Bader charges' grid wasn't tested.", "Our DFT code, a second code with its own datasets, differed on the energies between states and tops by a mean 0.02 eV (1% of their mean size) and at most 0.14 eV, in 122 cases, and in r²SCAN+rVV10 by a mean 0.02 eV (1% of their mean size) and at most 0.15 eV, in 122 cases. It didn't repeat the formation energies.", "On lattice sites, a larger slab moved those differences in rev-vdW-DF2 by a mean 0.11 eV (13% of their mean size) and at most 0.53 eV, in 18 cases, and the formation energies by a mean 0.09 eV (5% of their mean size) and at most 0.59 eV, in 20 cases.", "Between the atoms, a larger slab moved those differences in rev-vdW-DF2 by a mean 0.08 eV (4% of their mean size) and at most 0.37 eV, in 9 cases, and the formation energies by a mean 0.05 eV (4% of their mean size) and at most 0.20 eV, in 9 cases.", "With three times the starts, on the same potential, 1 of 119 states and 1 of 15 tops were new or over 0.05 eV lower."], "sites": [{"site_under_the_outermost_atoms_Å": 0.0, "the_guest_lies": "in the site", "formation_energy_eV": {"rev-vdW-DF2": 0.18, "RPBE": 0.13, "BEEF-vdW": 0.07, "r²SCAN+rVV10": 0.22, "range": "0.15 eV, 100% of their mean size", "signs": "agree"}, "energy_over_that_at_4.9_Å_eV": {"rev-vdW-DF2": -0.47, "RPBE": -0.5, "BEEF-vdW": -0.52, "r²SCAN+rVV10": -0.43, "range": "0.09 eV, 19% of their mean size", "signs": "agree"}, "in_rev-vdW-DF2": {"move_off_the_site_Å": 0.12, "height_over_the_clean_face's_outermost_atoms_Å": 0.06, "nearest_neighbours_Å": {"Ni": [2.41, 2.43, 2.43, 2.48], "Si": [2.58]}, "bader_charge_e": 0.28, "largest_move_of_a_film_atom_Å": 0.13, "it_and_its_neighbours_Å": "Zn 0.00 0.00 0.06; Ni 0.90 -2.15 -0.53; Ni -0.49 1.58 -1.72; Ni 1.91 0.18 -1.43; Ni -2.45 0.15 -0.27; Si -1.48 -2.02 -0.56"}}, {"site_under_the_outermost_atoms_Å": 0.3, "the_guest_lies": "in the site", "formation_energy_eV": {"rev-vdW-DF2": 0.32, "RPBE": 0.23, "BEEF-vdW": 0.16, "r²SCAN+rVV10": 0.37, "range": "0.21 eV, 78% of their mean size", "signs": "agree"}, "energy_over_that_at_4.9_Å_eV": {"rev-vdW-DF2": -0.33, "RPBE": -0.39, "BEEF-vdW": -0.43, "r²SCAN+rVV10": -0.28, "range": "0.15 eV, 42% of their mean size", "signs": "agree"}, "in_rev-vdW-DF2": {"move_off_the_site_Å": 0.2, "height_over_the_clean_face's_outermost_atoms_Å": -0.12, "nearest_neighbours_Å": {"Ni": [2.4, 2.44, 2.48, 2.61], "Si": [2.58]}, "bader_charge_e": 0.24, "largest_move_of_a_film_atom_Å": 0.13, "it_and_its_neighbours_Å": "Zn 0.00 0.00 -0.12; Ni 0.15 2.37 -0.48; Ni 2.29 0.82 -0.26; Ni -0.83 -1.72 -1.70; Si -2.47 -0.74 -0.29; Ni 0.15 0.63 -2.65"}}, {"site_under_the_outermost_atoms_Å": 2.5, "the_guest_lies": "in the site", "formation_energy_eV": {"rev-vdW-DF2": 0.78, "RPBE": 0.74, "BEEF-vdW": 0.72, "r²SCAN+rVV10": 0.79, "range": "0.07 eV, 9% of their mean size", "signs": "agree"}, "energy_over_that_at_4.9_Å_eV": {"rev-vdW-DF2": 0.12, "RPBE": 0.12, "BEEF-vdW": 0.13, "r²SCAN+rVV10": 0.14, "range": "0.02 eV, 16% of their mean size", "signs": "agree"}, "in_rev-vdW-DF2": {"move_off_the_site_Å": 0.11, "height_over_the_clean_face's_outermost_atoms_Å": -2.4, "nearest_neighbours_Å": {"Ni": [2.38, 2.4, 2.45, 2.45, 2.49, 2.52], "Si": [2.66, 2.76]}, "bader_charge_e": 0.29, "largest_move_of_a_film_atom_Å": 0.24, "it_and_its_neighbours_Å": "Zn 0.00 0.00 -2.40; Ni -0.26 0.21 -0.04; Ni 1.79 0.09 -3.99; Ni -2.43 0.06 -2.69; Ni -0.60 1.46 -4.28; Ni 1.69 1.64 -1.60; Ni 0.80 -2.32 -2.97; Si -1.48 -2.07 -3.16; Si 0.56 -2.00 -0.58"}}, {"site_under_the_outermost_atoms_Å": 4.9, "the_guest_lies": "in the site", "formation_energy_eV": {"rev-vdW-DF2": 0.66, "RPBE": 0.63, "BEEF-vdW": 0.59, "r²SCAN+rVV10": 0.65, "range": "0.07 eV, 11% of their mean size", "signs": "agree"}, "in_rev-vdW-DF2": {"move_off_the_site_Å": 0.08, "height_over_the_clean_face's_outermost_atoms_Å": -4.88, "nearest_neighbours_Å": {"Ni": [2.41, 2.43, 2.44, 2.44, 2.45, 2.51], "Si": [2.66, 2.68]}, "bader_charge_e": 0.28, "largest_move_of_a_film_atom_Å": 0.18, "it_and_its_neighbours_Å": "Zn 0.00 0.00 -4.88; Ni 1.79 0.07 -6.49; Ni -0.10 0.23 -2.47; Ni -2.42 0.06 -5.19; Ni -0.58 1.45 -6.76; Ni 1.68 1.63 -4.15; Ni 0.81 -2.29 -5.50; Si 0.67 -1.93 -3.18; Si -1.49 -2.06 -5.71"}}], "run_times": ["rev-vdW-DF2 single points on a crystal at several volumes in VASP, 3 runs (2 to 8 atoms): 395 to 1,259 s each on 16 vCPUs (AMD EPYC).", "RPBE single points on a crystal at several volumes in VASP, 3 runs (2 to 8 atoms): 23 to 200 s each on 16 vCPUs (AMD EPYC).", "BEEF-vdW single points on a crystal at several volumes in VASP, 3 runs (2 to 8 atoms): 263 to 592 s each on 16 vCPUs (AMD EPYC, Intel Xeon).", "r²SCAN+rVV10 single points on a crystal at several volumes in VASP, 3 runs (2 to 8 atoms): 166 to 719 s each on 16 vCPUs (AMD EPYC).", "a search with the learned potential PET-MAD, 5 runs (76 atoms): 60 to 70 s each on 16 vCPUs (AMD EPYC).", "rev-vdW-DF2 relaxation of a slab in VASP, with the learned potential PET-MAD choosing the steps, 6 runs (76 atoms): 463 to 814 s each on 16 vCPUs (AMD EPYC, Intel Xeon).", "rev-vdW-DF2 single point on a slab in VASP, with Bader's charges by critic2, 5 runs (76 atoms): 533 to 991 s each on 16 vCPUs (AMD EPYC).", "RPBE, BEEF-vdW and r²SCAN+rVV10 single points on a slab in VASP, 5 runs (76 atoms): 2,625 to 7,031 s each on 16 vCPUs (AMD EPYC, Intel Xeon).", "rev-vdW-DF2 test for spin in VASP, 5 runs (76 atoms): 3,390 to 5,365 s each on 16 vCPUs (AMD EPYC, Intel Xeon)."]}